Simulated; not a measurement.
{"formula": "FeTa4S8", "space_group": "P6_3/mmc", "property": "band gap", "method": {"name": "HSE06, without phonons or spin–orbit coupling", "program": "dft", "known_error": "In our tests HSE06 left no gap in two magnets that are measured to have one of about 1 eV or more."}, "notes": ["The calculation keeps the crystal's symmetry, so it could miss a gap that needs orbitals or charges to order, or atoms to pair.", "The remaining notes are on the crystal's structure and ground state.", "Without a U, r²SCAN can turn an insulating sulfide or selenide with moments into a metal, as r²SCAN did GaV₄S₈ in our tests, though most such metals had no gap in HSE06 either.", "r²SCAN can give a metal moments that are too large, or that the real one lacks, and can choose the wrong order."], "caution": "The crystal's structure or ground state is in some doubt; see the notes after the results.", "structure": {"cell": {"a": 6.66, "c": 12.291}, "sites": [["Fe", "2a", 0, 0, 0], ["Ta", "2b", 0, 0, 0.25], ["Ta", "6h", 0.4936, 0.9872, 0.25], ["S", "4f", "1/3", "2/3", 0.1201], ["S", "12k", 0.1675, 0.335, 0.6239]], "relaxed_in": "r²SCAN", "starting_structure": "a calculated one from the Materials Project"}, "values": {"band_gap_eV": 0.0}, "ground_state": {"method": "r²SCAN", "program": "dft", "energy_above_hull_meV_per_atom": 0, "band_gap_eV": 0.0, "band_gap_with_spin_orbit_eV": 0.0, "magnetic_order": "ferromagnetic"}, "notes_on_the_results": {"notes": ["Neither spin has a gap at the Fermi level in HSE06.", "The remaining notes are on the crystal's structure and ground state.", "A distortion to a lower symmetry shifts atoms by up to 0.03 Å, which is averaged out in the structure that is given."]}, "run_times": {"this_property": ["HSE06 single point with band energies, with its SCF unconverged (26 atoms, 32 k-points, bands at 7 k-points, spin-polarised): 64 s on 32 vCPUs (AMD EPYC).", "HSE06 single point with band energies, 2 runs (26 atoms, 32 k-points, bands at 7 k-points, spin-polarised): 18 to 19 min each on 32 vCPUs (AMD EPYC).", "PBEsol+U single point, 2 runs (26 atoms, 12 k-points, spin-polarised): 12 to 23 s each on 4 vCPUs (AMD EPYC 9R45).", "PBEsol+U search for the lowest filling of the orbitals (26 atoms, 12 k-points, spin-polarised, light settings): 12 min on 4 vCPUs (Intel Xeon 6975P-C).", "Together these used 21 vCPU-hours."]}}